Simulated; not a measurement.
{"material": "amorphous SiO₂/largely crystalline HfO₂ with an oxide layer of 75% Li and 25% Ba", "family": "dipole layers between amorphous silica and largely crystalline hafnia", "design": {"dopant": "Li", "codopant": "Ba", "share": 25}, "added_cations_1e14_per_cm2": {"Ba": 1.81, "Li": 5.44}, "method": "Learned potentials made this structure. NEP89 quenched the two films, and PET-MAD relaxed them, and then, with every mass set to 25 u, melted the middle of the stack at 5000 K, held it at 3200 K for 4.5 ps, cooled it to 1400 K in 9 ps and then to 100 K, and relaxed it. r²SCAN at 500 eV (PAW, Γ point, dipole correction) then relaxed it for up to 12 steps, towards 0.12 eV/Å. Atoms tagged 0 stayed where the potentials put them, and those tagged 2 moved as one body. The undoped stacks' and crystalline oxides' values were calculated beforehand in the DFT code, with the same PAW files. A threshold shift is the vacuum step of a blank, which is the same stack with a layer of HfO₂, less this stack's.", "check_against_measurements": "This method missed its check: for six elements, differences between mean shifts were 0.32 V off, where 0.25 was allowed and predicting no change gives 0.44. That supports a large change's direction, and not its size. The other quantities are unchecked. No measured shift was compared for Ba. No measured shift was compared for Li.", "limits": "There is no silicon channel, gate metal or fixed charge, and the layer was put at the interface by hand. The potentials have no explicit long-range electrostatics. PET-MAD's energies favour large dipoles more than r²SCAN's do, so it probably exaggerates differences between layers. The slab's free faces can set its gap. The melt's height is fixed by an assumed volume for each oxide, which the added thickness mostly repeats.", "note": "This is one small glass. Its step scatters from glass to glass by 0.6 to 1.2 V, depending on the layer, so only the mean of many is a prediction. A state's shares are as the DFT code divides it among the atoms, and another division would give other shares.", "zero_of_the_shifts": "The blank only adds HfO₂ to HfO₂, which should shift nothing, yet its vacuum step lies 0.26 ± 0.05 V from that of the stack with no layer, for an unknown cause. So the zero of these shifts is unsure by about that much, and those from the blank were mostly more negative than the measured ones.", "threshold_shift_of_all_cells_V": {"mean": -1.077, "standard_error": 0.077, "cells": 126, "mean_from_the_stack_with_no_layer": -0.805}, "r2SCAN": {"vacuum_step_hafnia_less_silica_eV": -0.154, "slab_gap_eV": 4.294, "highest_filled_state_shares": {"Si": 0.0, "O": 0.95, "Hf": 0.05, "Li": 0.0, "Ba": 0.0}, "lowest_empty_state_shares": {"Si": 0.31, "O": 0.65, "Hf": 0.01, "Li": 0.03, "Ba": 0.0}, "threshold_shift_V": -1.093, "largest_force_left_eV_per_angstrom": 0.032, "dopants": {"Ba": {"effective_coordination_number": 5.43, "oxygen_bond_angstrom": 2.722, "share_of_its_oxygens_on_Si": 0.45, "share_of_its_oxygens_on_Hf": 0.82}, "Li": {"effective_coordination_number": 3.11, "oxygen_bond_angstrom": 1.96, "share_of_its_oxygens_on_Si": 0.31, "share_of_its_oxygens_on_Hf": 0.81}}, "Si_O_Si_bridges": 43, "oxygens_on_one_Si": 10, "O_O_bonds": 0}, "structure_from_the_learned_potentials": {"cell_angstrom": [10.5, 10.5, 28.0], "elements": "Si O O O O O O Si O Si O O Si O Si Si O O O O O O O Si O Si Si Si O Si O O Si O Si O O O Si Si O O O O O O Si Si O O O O O O Si Si O O O O O Si Si O O O O Si O Si O Si Hf O O Hf O O Hf Hf Hf O O Hf O O Hf O O O O O O Hf Hf O O Hf O O O O O O O O Hf O O Hf O O Hf Hf O O Hf O O O O O O Hf O Hf O O O Hf O O O Hf Hf Hf Hf O O O O O Hf Hf O O Li Li O Ba O Li Li O Ba Li Li", "tags": "1110101010101110100110010101011000111110100101100001110011010011010000012111122211122211212122121112111211122212212212112221211112122121212122221111111111111", "positions_angstrom": [[6.053, 4.216, 12.912], [1.213, 0.139, 10.13], [3.338, 6.358, 14.985], [4.388, 4.452, 6.109], [3.03, 9.523, 11.428], [7.135, 4.186, 6.042], [9.698, 1.325, 11.046], [8.097, 5.47, 6.417], [5.306, 3.543, 11.495], [2.338, 1.19, 5.853], [6.098, 1.489, 9.846], [5.652, 2.505, 7.486], [5.332, 7.1, 9.631], [6.854, 6.533, 9.923], [8.678, 4.937, 11.529], [0.326, 8.301, 8.478], [8.46, 8.618, 12.077], [5.387, 7.601, 8.087], [7.51, 8.94, 7.02], [4.608, 1.184, 12.091], [4.588, 7.695, 17.678], [2.685, 3.723, 7.821], [7.8, 0.941, 7.611], [9.22, 2.244, 12.27], [9.202, 10.196, 5.465], [4.868, 2.093, 10.769], [0.176, 9.542, 5.796], [3.605, 6.004, 13.448], [9.549, 5.746, 5.716], [0.764, 1.573, 10.707], [9.482, 6.294, 11.248], [5.148, 8.707, 5.825], [6.307, 1.23, 8.258], [0.181, 9.492, 7.41], [1.641, 9.213, 10.721], [7.502, 4.965, 12.632], [9.627, 8.276, 9.547], [4.061, 6.168, 9.84], [7.339, 5.219, 9.122], [5.132, 10.328, 6.081], [6.096, 3.387, 14.28], [1.743, 5.409, 5.881], [5.978, 4.854, 8.323], [3.452, 7.331, 12.541], [0.517, 6.892, 7.688], [3.554, 2.194, 9.719], [4.234, 8.566, 11.911], [0.481, 6.482, 6.114], [0.49, 7.967, 5.328], [2.345, 2.781, 5.396], [3.814, 0.568, 5.536], [5.236, 8.338, 10.684], [1.747, 8.312, 9.33], [9.782, 3.779, 11.88], [2.765, 4.144, 6.251], [6.256, 7.944, 6.756], [7.981, 4.248, 10.218], [5.045, 9.324, 13.085], [8.501, 5.274, 7.993], [1.554, 2.155, 11.972], [6.557, 0.323, 5.418], [7.849, 10.387, 6.349], [4.85, 0.408, 13.497], [0.57, 8.476, 11.676], [1.267, 0.123, 5.224], [0.944, 2.575, 9.433], [5.297, 0.058, 7.707], [2.272, 2.344, 8.566], [1.971, 1.234, 7.437], [5.749, 4.013, 6.932], [7.004, 6.656, 6.137], [9.549, 7.949, 11.191], [9.801, 1.955, 22.341], [4.493, 0.172, 18.137], [6.682, 4.893, 17.758], [2.984, 6.907, 16.892], [7.678, 2.137, 12.602], [3.403, 3.704, 22.768], [1.96, 7.203, 21.246], [4.551, 5.452, 22.334], [2.507, 3.574, 16.852], [6.814, 1.938, 16.618], [3.546, 5.132, 17.654], [9.799, 5.455, 22.35], [5.801, 5.453, 20.749], [5.843, 0.202, 22.715], [0.408, 1.673, 18.652], [8.701, 3.652, 15.56], [8.651, 7.206, 22.776], [6.992, 7.475, 19.114], [8.654, 0.211, 22.776], [1.669, 0.121, 19.2], [8.652, 3.703, 22.771], [4.55, 8.95, 22.34], [8.143, 0.494, 17.442], [0.55, 8.948, 20.764], [9.856, 7.282, 18.557], [1.173, 3.748, 13.248], [8.499, 6.71, 15.936], [0.594, 3.706, 22.714], [1.681, 8.518, 16.806], [1.918, 7.107, 19.054], [7.167, 0.03, 19.165], [3.078, 8.951, 20.952], [9.375, 4.854, 17.877], [0.092, 5.292, 13.898], [0.741, 8.844, 18.528], [8.33, 1.956, 20.952], [0.594, 0.205, 22.714], [7.216, 7.205, 21.242], [1.466, 3.641, 18.957], [3.403, 7.203, 22.767], [9.802, 8.954, 22.351], [7.976, 6.335, 17.841], [8.329, 8.957, 20.965], [3.075, 5.453, 20.951], [7.813, 2.084, 14.678], [0.557, 1.954, 20.759], [4.236, 2.609, 16.88], [6.526, 9.701, 16.791], [0.549, 5.458, 20.762], [3.082, 1.952, 20.958], [5.844, 3.71, 22.714], [9.819, 5.229, 15.652], [3.403, 0.201, 22.77], [5.696, 9.104, 18.572], [3.753, 0.532, 14.698], [1.379, 1.892, 16.994], [2.006, 3.342, 14.929], [7.217, 0.206, 21.248], [10.003, 10.273, 17.855], [8.328, 5.456, 20.961], [5.843, 7.199, 22.71], [0.549, 5.565, 18.69], [7.214, 3.706, 21.242], [5.069, 0.874, 16.349], [4.55, 1.953, 22.347], [6.188, 0.66, 14.376], [5.804, 1.959, 20.764], [9.033, 2.123, 18.245], [0.593, 7.205, 22.724], [5.804, 8.949, 20.757], [1.965, 3.703, 21.242], [1.966, 0.202, 21.243], [9.976, 2.09, 13.701], [2.703, 4.901, 12.649], [3.847, 4.829, 11.043], [8.04, 3.488, 17.445], [8.722, 0.413, 15.445], [7.474, 8.646, 14.298], [1.15, 5.432, 16.716], [5.75, 3.84, 16.415], [2.565, 6.578, 8.95], [5.137, 5.542, 13.169], [0.995, 0.313, 15.065], [5.142, 5.621, 18.673], [4.498, 1.69, 19.252]]}, "structure_after_r2SCAN": {"cell_angstrom": [10.5, 10.5, 28.0], "elements": "Si O O O O O O Si O Si O O Si O Si Si O O O O O O O Si O Si Si Si O Si O O Si O Si O O O Si Si O O O O O O Si Si O O O O O O Si Si O O O O O Si Si O O O O Si O Si O Si Hf O O Hf O O Hf Hf Hf O O Hf O O Hf O O O O O O Hf Hf O O Hf O O O O O O O O Hf O O Hf O O Hf Hf O O Hf O O O O O O Hf O Hf O O O Hf O O O Hf Hf Hf Hf O O O O O Hf Hf O O Li Li O Ba O Li Li O Ba Li Li", "tags": "1110101010101110100110010101011000111110100101100001110011010011010000012111122211122211212122121112111211122212212212112221211112122121212122221111111111111", "positions_angstrom": [[5.881, 4.149, 12.923], [1.066, 0.093, 10.118], [3.025, 6.299, 14.897], [4.388, 4.452, 6.109], [2.913, 9.495, 11.443], [7.135, 4.186, 6.042], [9.538, 1.348, 10.922], [8.097, 5.47, 6.417], [5.188, 3.481, 11.493], [2.338, 1.19, 5.853], [6.059, 1.465, 9.843], [5.652, 2.505, 7.486], [5.284, 7.057, 9.611], [6.823, 6.538, 9.918], [8.545, 4.889, 11.572], [0.326, 8.301, 8.478], [8.378, 8.595, 12.058], [5.387, 7.601, 8.087], [7.51, 8.94, 7.02], [4.5, 1.082, 12.045], [4.2, 7.529, 17.586], [2.685, 3.723, 7.821], [7.8, 0.941, 7.611], [9.051, 2.142, 12.231], [9.202, 10.196, 5.465], [4.812, 2.028, 10.767], [0.176, 9.542, 5.796], [3.376, 5.913, 13.39], [9.549, 5.746, 5.716], [0.62, 1.555, 10.637], [9.362, 6.243, 11.279], [5.148, 8.707, 5.825], [6.307, 1.23, 8.258], [0.181, 9.492, 7.41], [1.531, 9.193, 10.733], [7.32, 4.922, 12.628], [9.607, 8.217, 9.531], [4.034, 6.09, 9.788], [7.331, 5.226, 9.122], [5.132, 10.328, 6.081], [5.912, 3.277, 14.257], [1.743, 5.409, 5.881], [5.978, 4.854, 8.323], [3.279, 7.214, 12.426], [0.517, 6.892, 7.688], [3.513, 2.152, 9.708], [4.082, 8.471, 11.874], [0.481, 6.482, 6.114], [0.49, 7.967, 5.328], [2.345, 2.781, 5.396], [3.814, 0.568, 5.536], [5.107, 8.286, 10.662], [1.724, 8.3, 9.346], [9.608, 3.704, 11.93], [2.765, 4.144, 6.251], [6.256, 7.944, 6.756], [7.902, 4.226, 10.22], [4.868, 9.195, 13.078], [8.501, 5.274, 7.993], [1.397, 2.108, 11.916], [6.557, 0.323, 5.418], [7.849, 10.387, 6.349], [4.639, 0.287, 13.454], [0.482, 8.41, 11.673], [1.267, 0.123, 5.224], [0.902, 2.552, 9.375], [5.297, 0.058, 7.707], [2.272, 2.344, 8.566], [1.971, 1.234, 7.437], [5.749, 4.013, 6.932], [7.004, 6.656, 6.137], [9.459, 7.897, 11.181], [9.373, 1.684, 22.299], [4.146, -0.057, 18.067], [6.345, 4.673, 17.674], [2.619, 6.696, 16.84], [7.506, 2.034, 12.553], [2.975, 3.433, 22.725], [1.532, 6.932, 21.204], [4.123, 5.181, 22.292], [2.198, 3.346, 16.849], [6.524, 1.748, 16.566], [3.243, 4.93, 17.57], [9.371, 5.184, 22.307], [5.373, 5.182, 20.707], [5.415, -0.069, 22.673], [0.068, 1.431, 18.595], [8.493, 3.439, 15.503], [8.223, 6.935, 22.734], [6.579, 7.208, 19.057], [8.226, -0.06, 22.733], [1.295, -0.14, 19.149], [8.224, 3.432, 22.729], [4.122, 8.679, 22.297], [7.805, 0.284, 17.419], [0.122, 8.677, 20.722], [9.478, 7.044, 18.535], [0.996, 3.638, 13.249], [8.176, 6.52, 15.878], [0.166, 3.435, 22.672], [1.273, 8.278, 16.744], [1.54, 6.857, 19.001], [6.807, -0.214, 19.116], [2.65, 8.68, 20.91], [9.02, 4.644, 17.818], [-0.112, 5.16, 13.914], [0.362, 8.596, 18.488], [7.902, 1.685, 20.91], [0.166, -0.066, 22.672], [6.788, 6.934, 21.2], [1.117, 3.391, 18.928], [2.974, 6.932, 22.724], [9.374, 8.683, 22.309], [7.621, 6.121, 17.778], [7.901, 8.686, 20.923], [2.647, 5.182, 20.908], [7.588, 1.896, 14.632], [0.129, 1.683, 20.716], [3.923, 2.379, 16.881], [6.199, 9.481, 16.73], [0.121, 5.186, 20.72], [2.653, 1.681, 20.915], [5.416, 3.438, 22.672], [9.526, 5.058, 15.626], [2.975, -0.07, 22.728], [5.34, 8.873, 18.517], [3.507, 0.383, 14.62], [1.02, 1.68, 16.922], [1.847, 3.208, 14.903], [6.789, -0.065, 21.205], [9.644, 10.032, 17.802], [7.9, 5.185, 20.919], [5.414, 6.928, 22.668], [0.175, 5.32, 18.664], [6.786, 3.435, 21.2], [4.78, 0.676, 16.315], [4.122, 1.682, 22.304], [5.958, 0.537, 14.338], [5.376, 1.688, 20.722], [8.699, 1.9, 18.216], [0.165, 6.934, 22.682], [5.376, 8.678, 20.715], [1.537, 3.432, 21.199], [1.538, -0.069, 21.201], [9.808, 1.89, 13.64], [2.496, 4.803, 12.583], [3.739, 4.752, 11.007], [7.728, 3.274, 17.387], [8.447, 0.218, 15.411], [7.25, 8.51, 14.275], [0.828, 5.204, 16.7], [5.424, 3.632, 16.367], [2.478, 6.53, 9.01], [4.925, 5.447, 13.186], [0.692, 0.026, 15.057], [4.813, 5.371, 18.625], [4.08, 1.422, 19.22]]}, "run_times": ["melt and quench of 2 cells with the learned potential PET-MAD, 64 runs (157 atoms): 1,957 to 4,808 s each on 4 vCPUs (AMD EPYC, Intel Xeon).", "r²SCAN relaxation, 126 runs (157 atoms): 85 to 944 s each on 16 vCPUs (AMD EPYC, Intel Xeon).", "HSE06 single point, 4 runs (157 atoms): 383 to 562 s each on 16 vCPUs (AMD EPYC)."]}